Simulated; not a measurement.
{"material": "amorphous SiO₂/largely crystalline HfO₂ with an oxide layer of 50% Y and 50% Zr", "family": "dipole layers between amorphous silica and largely crystalline hafnia", "design": {"dopant": "Y", "codopant": "Zr", "share": 50}, "added_cations_1e14_per_cm2": {"Y": 3.63, "Zr": 3.63}, "method": "Learned potentials made this structure. NEP89 quenched the two films, and PET-MAD relaxed them, and then, with every mass set to 25 u, melted the middle of the stack at 5000 K, held it at 3200 K for 4.5 ps, cooled it to 1400 K in 9 ps and then to 100 K, and relaxed it. r²SCAN at 500 eV (PAW, Γ point, dipole correction) then relaxed it for up to 12 steps, towards 0.12 eV/Å. Atoms tagged 0 stayed where the potentials put them, and those tagged 2 moved as one body. The undoped stacks' and crystalline oxides' values were calculated beforehand in the DFT code, with the same PAW files. A threshold shift is the vacuum step of a blank, which is the same stack with a layer of HfO₂, less this stack's.", "check_against_measurements": "This method missed its check: for six elements, differences between mean shifts were 0.32 V off, where 0.25 was allowed and predicting no change gives 0.44. That supports a large change's direction, and not its size. The other quantities are unchecked. Measured with Y alone, in other stacks: −0.14 V for 0.1 nm of its oxide, and −0.22 V for 0.7 nm (Zheng et al., IEEE Transactions on Electron Devices, 2022). No measured shift was compared for Zr.", "limits": "There is no silicon channel, gate metal or fixed charge, and the layer was put at the interface by hand. The potentials have no explicit long-range electrostatics. PET-MAD's energies favour large dipoles more than r²SCAN's do, so it probably exaggerates differences between layers. The slab's free faces can set its gap. The melt's height is fixed by an assumed volume for each oxide, which the added thickness mostly repeats.", "note": "This is one small glass. Its step scatters from glass to glass by 0.6 to 1.2 V, depending on the layer, so only the mean of many is a prediction. A state's shares are as the DFT code divides it among the atoms, and another division would give other shares.", "zero_of_the_shifts": "The blank only adds HfO₂ to HfO₂, which should shift nothing, yet its vacuum step lies 0.26 ± 0.05 V from that of the stack with no layer, for an unknown cause. So the zero of these shifts is unsure by about that much, and those from the blank were mostly more negative than the measured ones.", "threshold_shift_of_all_cells_V": {"mean": -0.286, "standard_error": 0.068, "cells": 128, "mean_from_the_stack_with_no_layer": -0.021}, "r2SCAN": {"vacuum_step_hafnia_less_silica_eV": -1.45, "slab_gap_eV": 3.925, "highest_filled_state_shares": {"O": 0.94, "Si": 0.03, "Hf": 0.0, "Y": 0.03, "Zr": 0.0}, "lowest_empty_state_shares": {"O": 0.39, "Si": 0.0, "Hf": 0.57, "Y": 0.0, "Zr": 0.04}, "threshold_shift_V": -0.372, "largest_force_left_eV_per_angstrom": 0.215, "dopants": {"Y": {"effective_coordination_number": 4.32, "oxygen_bond_angstrom": 2.198, "share_of_its_oxygens_on_Si": 0.53, "share_of_its_oxygens_on_Hf": 0.41}, "Zr": {"effective_coordination_number": 5.08, "oxygen_bond_angstrom": 2.079, "share_of_its_oxygens_on_Si": 0.29, "share_of_its_oxygens_on_Hf": 0.62}}, "Si_O_Si_bridges": 41, "oxygens_on_one_Si": 14, "O_O_bonds": 0}, "structure_from_the_learned_potentials": {"cell_angstrom": [10.5, 10.5, 29.0], "elements": "O O Si O O O O O O Si Si Si Si O O Si O Si O O O Si Si O O Si O O Si O O O O Si O Si Si O O Si O O O O O O O O Si O O O Si O O O O Si Si Si Si O Si Si O O O O O Si O O Hf O O Hf O Hf Hf O O O Hf Hf O O Hf O Hf O Hf O O O Hf O Hf O O O O O Hf O O O O O O O O O O O O O O O O Hf O O Hf Hf O O O Hf O O Hf Hf O O O Hf O O Hf Hf O Hf Hf Hf O Y O O O O O Y O Zr O Zr Y O O O O Zr O Y O Zr", "tags": "1100100101001000111011101110101010011110011010010110010101100001001110102121212121212111222222121111122122221112111121111112112222112222122121221111111111111111111111", "positions_angstrom": [[9.697, 6.439, 13.401], [4.518, 8.238, 9.904], [0.344, 5.976, 6.154], [9.718, 9.804, 5.342], [3.512, 3.847, 10.294], [4.152, 6.838, 7.84], [7.251, 0.693, 5.226], [8.468, 5.124, 11.511], [0.529, 8.757, 7.461], [9.387, 8.266, 10.894], [0.458, 9.596, 8.833], [3.5, 6.407, 6.413], [5.49, 1.492, 13.711], [6.832, 5.11, 6.704], [0.654, 3.058, 7.885], [5.507, 4.121, 6.572], [6.92, 0.03, 9.725], [3.135, 7.25, 14.696], [7.896, 5.577, 9.06], [6.113, 8.684, 7.846], [3.05, 2.018, 8.511], [4.269, 2.916, 9.252], [7.46, 6.058, 10.51], [4.323, 5.068, 5.956], [2.46, 0.287, 12.272], [1.173, 0.602, 11.345], [7.675, 9.571, 14.901], [5.189, 3.599, 8.08], [1.454, 1.973, 8.792], [5.562, 2.706, 5.7], [6.211, 0.924, 12.339], [8.28, 10.356, 7.43], [3.53, 6.42, 11.725], [6.818, 10.139, 8.113], [4.544, 0.043, 5.31], [2.986, 10.131, 13.656], [0.146, 6.697, 14.686], [7.924, 7.567, 10.814], [9.582, 9.007, 9.474], [5.759, 1.071, 5.863], [3.595, 9.379, 7.46], [5.882, 5.968, 10.684], [5.315, 2.007, 10.111], [9.48, 6.137, 7.083], [4.929, 3.006, 13.585], [8.721, 3.647, 7.434], [3.735, 7.748, 5.451], [1.238, 9.791, 10.33], [0.486, 8.895, 5.826], [0.369, 4.44, 11.98], [10.413, 6.941, 10.941], [1.92, 6.02, 6.631], [4.563, 8.34, 8.264], [7.932, 2.207, 10.986], [1.916, 9.595, 5.382], [6.383, 1.353, 15.083], [0.292, 7.362, 5.257], [4.838, 7.199, 11.194], [6.588, 1.276, 10.764], [8.717, 0.44, 5.958], [3.476, 9.358, 5.832], [0.119, 4.393, 5.675], [10.071, 3.192, 6.669], [9.948, 5.777, 11.943], [9.642, 1.796, 5.956], [0.574, 0.648, 8.457], [3.368, 8.55, 13.732], [1.259, 1.99, 10.444], [8.713, 3.444, 13.94], [8.234, 5.179, 7.571], [9.518, 9.105, 12.24], [5.866, 0.78, 7.46], [6.603, 5.866, 22.247], [1.313, 2.596, 18.03], [4.854, 6.98, 21.956], [8.218, 4.437, 15.759], [6.601, 4.493, 23.719], [1.252, 9.38, 16.399], [1.355, 3.203, 23.347], [10.065, 5.54, 20.172], [3.104, 4.494, 23.718], [6.671, 5.653, 20.207], [8.354, 8.453, 23.343], [2.929, 6.626, 18.089], [1.356, 9.708, 21.76], [1.762, 10.309, 14.703], [3.243, 1.612, 18.212], [9.86, 3.063, 19.562], [3.102, 5.866, 22.244], [3.103, 9.743, 23.719], [10.104, 0.62, 22.243], [10.104, 4.496, 23.72], [3.104, 2.053, 23.774], [6.604, 7.303, 23.772], [1.436, 9.402, 19.667], [1.355, 4.457, 21.763], [9.994, 6.827, 18.618], [10.095, 8.29, 20.014], [8.07, 0.366, 17.924], [9.322, 3.051, 16.792], [7.447, 6.415, 15.709], [8.352, 4.458, 21.764], [8.354, 3.202, 23.347], [6.455, 3.302, 19.23], [10.104, 2.055, 23.771], [3.103, 7.302, 23.77], [4.854, 1.731, 21.956], [10.104, 7.306, 23.771], [1.096, 7.999, 18.022], [5.914, 8.529, 16.506], [1.812, 0.039, 17.961], [8.352, 9.707, 21.759], [10.446, 1.137, 12.39], [10.132, 0.303, 19.771], [6.334, 4.032, 15.993], [4.99, 6.099, 18.218], [8.353, 6.982, 21.955], [2.986, 5.637, 19.993], [2.52, 3.904, 14.354], [6.779, 7.033, 17.619], [3.28, 8.377, 19.321], [6.647, 0.236, 20.217], [8.278, 9.541, 19.568], [6.603, 0.617, 22.246], [8.338, 5.467, 18.032], [4.897, 0.333, 17.952], [10.103, 9.746, 23.713], [1.355, 8.453, 23.343], [4.853, 9.704, 21.762], [1.355, 1.734, 21.956], [8.159, 4.223, 19.66], [1.259, 4.052, 19.639], [4.855, 4.455, 21.761], [6.604, 2.053, 23.772], [6.604, 9.744, 23.718], [4.854, 8.45, 23.345], [3.107, 5.161, 16.7], [8.353, 1.734, 21.955], [3.103, 0.617, 22.247], [4.966, 4.564, 19.641], [1.353, 6.983, 21.954], [4.933, 9.677, 19.639], [10.103, 5.868, 22.247], [4.855, 3.202, 23.345], [6.446, 8.41, 19.23], [6.337, 7.798, 14.354], [5.668, 7.929, 12.366], [3.336, 3.177, 19.489], [1.095, 5.413, 18.165], [10.441, 8.212, 15.235], [2.838, 7.888, 16.199], [2.837, 4.503, 12.179], [4.444, 6.294, 14.658], [9.321, 2.923, 12.189], [10.241, 5.532, 15.734], [4.396, 4.062, 15.367], [9.605, 10.072, 14.11], [4.316, 0.403, 14.083], [3.095, 0.37, 20.122], [10.251, 0.259, 16.313], [8.544, 8.103, 17.991], [9.943, 1.515, 17.944], [3.646, 2.567, 16.548], [1.353, 3.975, 16.177], [1.717, 6.537, 14.238], [6.659, 10.458, 16.471]]}, "structure_after_r2SCAN": {"cell_angstrom": [10.5, 10.5, 29.0], "elements": "O O Si O O O O O O Si Si Si Si O O Si O Si O O O Si Si O O Si O O Si O O O O Si O Si Si O O Si O O O O O O O O Si O O O Si O O O O Si Si Si Si O Si Si O O O O O Si O O Hf O O Hf O Hf Hf O O O Hf Hf O O Hf O Hf O Hf O O O Hf O Hf O O O O O Hf O O O O O O O O O O O O O O O O Hf O O Hf Hf O O O Hf O O Hf Hf O O O Hf O O Hf Hf O Hf Hf Hf O Y O O O O O Y O Zr O Zr Y O O O O Zr O Y O Zr", "tags": "1100100101001000111011101110101010011110011010010110010101100001001110102121212121212111222222121111122122221112111121111112112222112222122121221111111111111111111111", "positions_angstrom": [[9.466, 6.268, 13.215], [4.334, 8.384, 9.854], [0.344, 5.976, 6.154], [9.718, 9.804, 5.342], [3.459, 3.824, 10.217], [4.152, 6.838, 7.84], [7.251, 0.693, 5.226], [7.882, 5.377, 11.521], [0.529, 8.757, 7.461], [9.014, 8.275, 10.652], [0.458, 9.596, 8.833], [3.5, 6.407, 6.413], [5.743, 1.223, 13.521], [6.832, 5.11, 6.704], [0.654, 3.058, 7.885], [5.507, 4.121, 6.572], [6.945, -0.004, 9.69], [2.98, 7.014, 14.238], [7.839, 5.475, 9.054], [6.113, 8.684, 7.846], [3.059, 1.965, 8.513], [4.278, 2.887, 9.233], [7.097, 6.161, 10.287], [4.323, 5.068, 5.956], [2.542, 0.298, 12.28], [1.266, 0.512, 11.318], [7.435, 9.158, 14.679], [5.189, 3.599, 8.08], [1.461, 1.962, 8.778], [5.562, 2.706, 5.7], [6.643, 0.865, 12.2], [8.28, 10.356, 7.43], [3.188, 6.496, 11.433], [6.818, 10.139, 8.113], [4.544, 0.043, 5.31], [3.202, 10.018, 13.548], [0.028, 6.593, 14.36], [7.54, 7.716, 10.282], [9.526, 9.152, 9.411], [5.759, 1.071, 5.863], [3.595, 9.379, 7.46], [5.519, 6.015, 10.273], [5.333, 1.999, 10.119], [9.48, 6.137, 7.083], [4.949, 2.592, 13.373], [8.721, 3.647, 7.434], [3.735, 7.748, 5.451], [1.301, 9.728, 10.291], [0.486, 8.895, 5.826], [-0.053, 4.443, 11.523], [9.965, 6.908, 10.712], [1.92, 6.02, 6.631], [4.563, 8.34, 8.264], [8.026, 2.264, 10.622], [1.916, 9.595, 5.382], [6.691, 1.134, 14.848], [0.292, 7.362, 5.257], [4.56, 7.191, 10.982], [6.693, 1.304, 10.615], [8.717, 0.44, 5.958], [3.476, 9.358, 5.832], [0.119, 4.393, 5.675], [10.071, 3.192, 6.669], [9.467, 5.747, 11.699], [9.642, 1.796, 5.956], [0.574, 0.648, 8.457], [3.112, 8.407, 13.394], [1.253, 1.965, 10.461], [8.778, 3.264, 13.624], [8.234, 5.179, 7.571], [9.045, 8.988, 12.059], [5.866, 0.78, 7.46], [6.455, 5.52, 21.724], [1.2, 2.355, 17.477], [4.706, 6.633, 21.432], [8.061, 4.188, 15.438], [6.454, 4.147, 23.196], [1.213, 9.198, 15.938], [1.207, 2.856, 22.824], [9.901, 5.215, 19.639], [2.957, 4.147, 23.194], [6.541, 5.321, 19.655], [8.206, 8.107, 22.819], [2.78, 6.312, 17.589], [1.208, 9.362, 21.237], [2.384, 10.376, 14.883], [3.064, 1.31, 17.695], [9.77, 2.711, 19.098], [2.955, 5.52, 21.721], [2.955, 9.397, 23.196], [9.956, 0.273, 21.72], [9.956, 4.15, 23.196], [2.956, 1.706, 23.25], [6.456, 6.956, 23.248], [1.241, 9.051, 19.18], [1.207, 4.111, 21.24], [9.864, 6.483, 18.049], [9.966, 7.934, 19.5], [7.998, -0.006, 17.449], [9.195, 2.772, 16.406], [7.321, 6.118, 15.359], [8.204, 4.111, 21.241], [8.206, 2.856, 22.823], [6.337, 2.946, 18.743], [9.956, 1.708, 23.248], [2.955, 6.956, 23.246], [4.706, 1.385, 21.433], [9.956, 6.959, 23.247], [0.939, 7.73, 17.497], [5.684, 8.143, 16.196], [1.488, -0.17, 17.593], [8.204, 9.361, 21.236], [10.445, 0.889, 12.273], [9.954, -0.027, 19.352], [6.185, 3.801, 15.602], [4.802, 5.723, 17.733], [8.205, 6.636, 21.432], [2.858, 5.291, 19.513], [2.364, 3.658, 13.827], [6.599, 6.683, 17.27], [3.114, 8.059, 18.816], [6.489, -0.088, 19.687], [8.14, 9.189, 19.096], [6.455, 0.27, 21.723], [8.205, 5.092, 17.534], [4.707, 0.0, 17.446], [9.955, 9.399, 23.189], [1.207, 8.106, 22.82], [4.705, 9.358, 21.238], [1.207, 1.388, 21.433], [8.048, 3.855, 19.16], [1.147, 3.734, 19.144], [4.707, 4.109, 21.238], [6.457, 1.706, 23.249], [6.456, 9.397, 23.194], [4.706, 8.104, 22.822], [2.926, 4.89, 16.17], [8.206, 1.387, 21.432], [2.955, 0.271, 21.724], [4.833, 4.195, 19.129], [1.205, 6.636, 21.431], [4.758, 9.347, 19.151], [9.955, 5.522, 21.724], [4.707, 2.855, 22.822], [6.288, 8.067, 18.833], [6.212, 7.459, 14.07], [5.483, 7.766, 12.148], [3.193, 2.829, 19.0], [1.001, 5.11, 17.714], [10.43, 8.178, 14.697], [2.694, 7.575, 15.761], [2.379, 4.611, 11.819], [4.26, 6.028, 14.162], [9.428, 2.683, 11.911], [10.166, 5.542, 15.54], [4.27, 3.804, 14.9], [9.135, 10.024, 13.851], [4.754, -0.084, 13.759], [2.979, 0.052, 19.609], [10.218, 0.099, 15.742], [8.369, 7.749, 17.548], [9.864, 1.204, 17.493], [3.611, 2.342, 16.123], [1.176, 3.762, 15.675], [1.546, 6.294, 13.776], [6.45, 10.125, 16.177]]}, "run_times": ["melt and quench of 2 cells with the learned potential PET-MAD, 64 runs (166 atoms): 2,063 to 6,118 s each on 4 vCPUs (AMD EPYC, Intel Xeon).", "r²SCAN relaxation, 128 runs (166 atoms): 125 to 1,102 s each on 16 vCPUs (AMD EPYC, Intel Xeon).", "HSE06 single point, 4 runs (166 atoms): 423 to 1,475 s each on 16 vCPUs (AMD EPYC, Intel Xeon)."]}